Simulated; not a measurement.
{"series": "Ions by the loss of O from RuOIₙ, in the gas", "what_changes": "the number of I ligands, n", "about": "These values are gathered from the members' own records, and the series may have further members that aren't given here. A pair of members is compared in the methods that have both. The methods disagree on it if two put it in opposite orders, each by more than any stated margin, and it's otherwise too close to tell if one is within that margin. Signs are counted likewise. A percentage is null where the mean size is within the margin. Agreement between methods doesn't show that they're right.", "quantities": [{"quantity": "the threshold at 0 K of dissociative attachment, with the electron on what is lost, in eV", "methods_and_checks": ["A threshold is the least energy that an electron has to bring for the parts at rest, with no barrier or resonance calculated, and a negative one means that the step gives out energy. Single points in PySCF, in a triple-zeta basis with diffuse functions (quadruple zeta for CCSD(T)), on ωB97X-D3(BJ) structures, with a shared spin–orbit shift and, unless the value is vertical, zero-point energy. A member may never have been made. Each ion has the lowest form that any start reached. Other isomers weren't searched for, and may lie lower. Thresholds of attachment aren't checked against measurements."], "members": [{"member": "e⁻ + RuO → Ru + O⁻", "note": "One determinant may give only part of the spin–orbit lowering of the free Ru, so thresholds that produce it may be too high.", "ωB97M-V": 3.19, "PBE0-D3(BJ)": 3.3, "r²SCAN-D4": 3.75, "B2GP-PLYP-D3(BJ)": 3.58, "CCSD(T)": 3.45}, {"member": "e⁻ + RuOI → RuI + O⁻", "note": "ωB97M-V is 0.47 eV from CCSD(T) for this value, so the main value is unsure. The doublet of RuOI lies too close to its quartet to be sure of its spin.", "ωB97M-V": 2.92, "PBE0-D3(BJ)": 3.28, "r²SCAN-D4": 3.72, "B2GP-PLYP-D3(BJ)": 3.54, "CCSD(T)": 3.39}, {"member": "e⁻ + RuOI2 → RuI2 + O⁻", "note": "The methods disagree on the spin of RuOI2: the triplet is lower in r²SCAN-D4, by up to 0.02 eV. The relaxed RuOI2 is taken as the singlet in every method. ωB97M-V is 0.54 eV from CCSD(T) for this value, so the main value is unsure. Its own record has more doubts.", "ωB97M-V": 2.71, "PBE0-D3(BJ)": 2.85, "r²SCAN-D4": 3.27, "B2GP-PLYP-D3(BJ)": 3.65, "CCSD(T)": 3.25}], "agreement": {"margin": 0.05, "all methods": {"on_each_member's_sign": {"agree": 3, "disagree": 0}, "on_each_pair's_order": {"agree": 0, "disagree": 2, "too_close_to_tell": 1}}, "PBE0-D3(BJ) against ωB97M-V": {"on_each_member's_sign": {"agree": 3, "disagree": 0}, "on_each_pair's_order": {"agree": 2, "disagree": 0, "too_close_to_tell": 1}, "mean_difference": 0.203, "mean_absolute_difference_as_percent_of_the_mean_size": 6.9, "mean_absolute_difference_in_changes_between_members_as_percent_of_their_mean_size": 52.1}, "r²SCAN-D4 against ωB97M-V": {"on_each_member's_sign": {"agree": 3, "disagree": 0}, "on_each_pair's_order": {"agree": 2, "disagree": 0, "too_close_to_tell": 1}, "mean_difference": 0.64, "mean_absolute_difference_as_percent_of_the_mean_size": 21.8, "mean_absolute_difference_in_changes_between_members_as_percent_of_their_mean_size": 50.0}, "B2GP-PLYP-D3(BJ) against ωB97M-V": {"on_each_member's_sign": {"agree": 3, "disagree": 0}, "on_each_pair's_order": {"agree": 0, "disagree": 2, "too_close_to_tell": 1}, "mean_difference": 0.65, "mean_absolute_difference_as_percent_of_the_mean_size": 22.1, "mean_absolute_difference_in_changes_between_members_as_percent_of_their_mean_size": 114.6}, "CCSD(T) against ωB97M-V": {"on_each_member's_sign": {"agree": 3, "disagree": 0}, "on_each_pair's_order": {"agree": 3, "disagree": 0}, "mean_difference": 0.423, "mean_absolute_difference_as_percent_of_the_mean_size": 14.4, "mean_absolute_difference_in_changes_between_members_as_percent_of_their_mean_size": 58.3}}}, {"quantity": "the threshold at 0 K of dissociative ionisation, in eV", "methods_and_checks": ["A threshold is the least energy that an electron has to bring for the parts at rest, with no barrier or resonance calculated, and a negative one means that the step gives out energy. Single points in PySCF, in a triple-zeta basis with diffuse functions (quadruple zeta for CCSD(T)), on ωB97X-D3(BJ) structures, with a shared spin–orbit shift and, unless the value is vertical, zero-point energy. A member may never have been made. Each ion has the lowest form that any start reached. Other isomers weren't searched for, and may lie lower. The check that follows covers only the members that are marked as within it. On 16 measured thresholds of dissociative ionisation (of halomethanes, three hydrides and three carbonyls), ωB97M-V is off by a mean of 0.25 eV (2.1%), which passes the limit of 3% that was set beforehand, as do its trends."], "members": [{"member": "e⁻ + RuO → Ru⁺ + O + 2 e⁻", "note": "ωB97M-V is 0.51 eV from CCSD(T) for this value, so the main value is unsure. CCSD(T) is unsure, since its triples move it by 0.78 eV for this value. Its own record has more doubts.", "ωB97M-V": 11.54, "PBE0-D3(BJ)": 11.98, "r²SCAN-D4": 12.75, "B2GP-PLYP-D3(BJ)": 12.1, "CCSD(T)": 12.05}, {"member": "e⁻ + RuOI → RuI⁺ + O + 2 e⁻", "note": "CCSD(T) is unsure, since its triples move it by 0.60 eV for this value. The doublet of RuOI lies too close to its quartet to be sure of its spin.", "ωB97M-V": 12.39, "PBE0-D3(BJ)": 12.38, "r²SCAN-D4": 12.87, "B2GP-PLYP-D3(BJ)": 12.7, "CCSD(T)": 12.56}, {"member": "e⁻ + RuOI2 → RuI2⁺ + O + 2 e⁻", "note": "The methods disagree on the spin of RuOI2: the triplet is lower in r²SCAN-D4, by up to 0.02 eV. The relaxed RuOI2 is taken as the singlet in every method. The methods disagree on the spin of RuI2⁺: the quartet is lower in ωB97M-V, by up to 0.16 eV. The relaxed RuI2⁺ is taken as the sextet in every method. Its own record has more doubts.", "ωB97M-V": 13.26, "PBE0-D3(BJ)": 12.95, "r²SCAN-D4": 13.27, "B2GP-PLYP-D3(BJ)": 13.62, "CCSD(T)": 13.39}], "agreement": {"margin": 0.05, "all methods": {"on_each_member's_sign": {"agree": 3, "disagree": 0}, "on_each_pair's_order": {"agree": 3, "disagree": 0}}, "PBE0-D3(BJ) against ωB97M-V": {"on_each_member's_sign": {"agree": 3, "disagree": 0}, "on_each_pair's_order": {"agree": 3, "disagree": 0}, "mean_difference": 0.04, "mean_absolute_difference_as_percent_of_the_mean_size": 2.0, "mean_absolute_difference_in_changes_between_members_as_percent_of_their_mean_size": 43.6}, "r²SCAN-D4 against ωB97M-V": {"on_each_member's_sign": {"agree": 3, "disagree": 0}, "on_each_pair's_order": {"agree": 3, "disagree": 0}, "mean_difference": 0.567, "mean_absolute_difference_as_percent_of_the_mean_size": 4.6, "mean_absolute_difference_in_changes_between_members_as_percent_of_their_mean_size": 69.8}, "B2GP-PLYP-D3(BJ) against ωB97M-V": {"on_each_member's_sign": {"agree": 3, "disagree": 0}, "on_each_pair's_order": {"agree": 3, "disagree": 0}, "mean_difference": 0.41, "mean_absolute_difference_as_percent_of_the_mean_size": 3.3, "mean_absolute_difference_in_changes_between_members_as_percent_of_their_mean_size": 14.5}, "CCSD(T) against ωB97M-V": {"on_each_member's_sign": {"agree": 3, "disagree": 0}, "on_each_pair's_order": {"agree": 3, "disagree": 0}, "mean_difference": 0.27, "mean_absolute_difference_as_percent_of_the_mean_size": 2.2, "mean_absolute_difference_in_changes_between_members_as_percent_of_their_mean_size": 22.1}}}, {"quantity": "the threshold at 0 K of dissociative attachment, with the electron on what remains, in eV", "methods_and_checks": ["A threshold is the least energy that an electron has to bring for the parts at rest, with no barrier or resonance calculated, and a negative one means that the step gives out energy. Single points in PySCF, in a triple-zeta basis with diffuse functions (quadruple zeta for CCSD(T)), on ωB97X-D3(BJ) structures, with a shared spin–orbit shift and, unless the value is vertical, zero-point energy. A member may never have been made. Each ion has the lowest form that any start reached. Other isomers weren't searched for, and may lie lower. Thresholds of attachment aren't checked against measurements."], "members": [{"member": "e⁻ + RuO → Ru⁻ + O", "note": "One determinant may give only part of the spin–orbit lowering of the free Ru⁻, so thresholds that produce it may be too high.", "ωB97M-V": 3.71, "PBE0-D3(BJ)": 3.89, "r²SCAN-D4": 4.4, "B2GP-PLYP-D3(BJ)": 4.09, "CCSD(T)": 3.81}, {"member": "e⁻ + RuOI → RuI⁻ + O", "note": "CCSD(T) is unsure, since its triples move it by 0.66 eV for this value. The doublet of RuOI lies too close to its quartet to be sure of its spin.", "ωB97M-V": 2.94, "PBE0-D3(BJ)": 3.09, "r²SCAN-D4": 3.55, "B2GP-PLYP-D3(BJ)": 3.36, "CCSD(T)": 3.11}, {"member": "e⁻ + RuOI2 → RuI2⁻ + O", "note": "The methods disagree on the spin of RuOI2: the triplet is lower in r²SCAN-D4, by up to 0.02 eV. The relaxed RuOI2 is taken as the singlet in every method. ωB97M-V is 0.64 eV from CCSD(T) for this value, so the main value is unsure. Its own record has more doubts.", "ωB97M-V": 1.03, "PBE0-D3(BJ)": 1.42, "r²SCAN-D4": 2.03, "B2GP-PLYP-D3(BJ)": 2.05, "CCSD(T)": 1.67}], "agreement": {"margin": 0.05, "all methods": {"on_each_member's_sign": {"agree": 3, "disagree": 0}, "on_each_pair's_order": {"agree": 3, "disagree": 0}}, "PBE0-D3(BJ) against ωB97M-V": {"on_each_member's_sign": {"agree": 3, "disagree": 0}, "on_each_pair's_order": {"agree": 3, "disagree": 0}, "mean_difference": 0.24, "mean_absolute_difference_as_percent_of_the_mean_size": 9.4, "mean_absolute_difference_in_changes_between_members_as_percent_of_their_mean_size": 9.0}, "r²SCAN-D4 against ωB97M-V": {"on_each_member's_sign": {"agree": 3, "disagree": 0}, "on_each_pair's_order": {"agree": 3, "disagree": 0}, "mean_difference": 0.767, "mean_absolute_difference_as_percent_of_the_mean_size": 29.9, "mean_absolute_difference_in_changes_between_members_as_percent_of_their_mean_size": 14.6}, "B2GP-PLYP-D3(BJ) against ωB97M-V": {"on_each_member's_sign": {"agree": 3, "disagree": 0}, "on_each_pair's_order": {"agree": 3, "disagree": 0}, "mean_difference": 0.607, "mean_absolute_difference_as_percent_of_the_mean_size": 23.7, "mean_absolute_difference_in_changes_between_members_as_percent_of_their_mean_size": 23.9}, "CCSD(T) against ωB97M-V": {"on_each_member's_sign": {"agree": 3, "disagree": 0}, "on_each_pair's_order": {"agree": 3, "disagree": 0}, "mean_difference": 0.303, "mean_absolute_difference_as_percent_of_the_mean_size": 11.8, "mean_absolute_difference_in_changes_between_members_as_percent_of_their_mean_size": 20.1}}}]}